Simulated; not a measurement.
{"formula": "Li2AgSn", "space_group": "F-43m", "property": "phonon-limited electrical resistivity", "method": {"name": "Harmonic phonons and their coupling to the electrons by linear response in PBEsol, with spin–orbit coupling, and then the Boltzmann equation, whose result our own script scales to the converged plasma energy", "program": "dft", "known_error": "In our tests on 16 heavy metals it gave 0.6 to 1.3 times the measured resistivities, and typically 0.85 times."}, "notes": ["The mesh of phonons stands for a supercell 14 Å wide. The electrons' smearing of 0.4 eV, with which the phonons were calculated, can hide a weak charge-density wave. For the sums over the Fermi surface, the phonons and their coupling were interpolated onto a much denser mesh.", "The wire is a square one along an edge of the cubic cell, whose walls scatter every electron diffusely. Wires in other directions may differ: in our two tests on cubic metals, they gave up to 7% more in NiAl, and about twice as much in ReO₃.", "In our tests on 19 superconductors, which were without spin–orbit coupling, λ in PBEsol missed the value inferred from experiment by a factor of 1.4 on average.", "It's in PBEsol since we don't run r²SCAN's linear response with spin–orbit coupling."], "caution": "Some of these results are doubtful; see the notes after them.", "values": {"resistivity_300K_microohm_cm": 9.0, "resistivity_rise_300K_percent_per_K": 0.37, "resistivity_77K_microohm_cm": 1.5, "resistivity_of_8nm_wire_along_best_of_three_axes_300K_microohm_cm": 23, "current_weighted_mean_free_path_300K_nm": 14, "drude_lifetime_300K_fs": 13, "electronic_thermal_conductivity_by_wiedemann_franz_300K_W_per_m_K": 82, "plasma_energy_eV": 6.5, "root_mean_square_fermi_speed_1e6_m_per_s": 1.02, "states_of_both_spins_at_fermi_level_per_eV_per_atom": 0.26, "electron_phonon_coupling_lambda": 0.34, "transport_electron_phonon_coupling": 0.33, "phonon_energy_below_which_half_of_the_transport_coupling_lies_meV": 14, "phonon_energy_below_which_half_of_the_resistivity_at_77K_lies_meV": 8.5}, "structure": {"cell": {"a": 6.543}, "sites": [["Li", "4a", 0, 0, 0], ["Li", "4c", 0.25, 0.25, 0.25], ["Ag", "4b", 0.5, 0.5, 0.5], ["Sn", "4d", 0.75, 0.75, 0.75]], "relaxed_in": "r²SCAN", "starting_structure": "a measured one from the Crystallography Open Database"}, "ground_state": {"method": "r²SCAN", "program": "dft", "energy_above_hull_meV_per_atom": 0, "magnetic_order": "none"}, "notes_on_the_results": {"notes": ["The values aren't for the structure given, but for the one to which it relaxes again in PBEsol without spin–orbit coupling, where its volume is 2.7% smaller.", "In μΩ cm, the resistivity is 1207 times the transport coupling, λ_tr, over the square of the plasma energy in eV, times 0.95 for how fully 300 K excites the phonons, and times 0.99 for the rest: the current favours the states that scatter least, and the bands change within kT of the Fermi level. The rise with temperature and the value at 77 K are by Ziman's formula, which at 77 K lay 10 to 80% above the full Boltzmann equation in our tests.", "The mean free path isn't scaled to the converged plasma energy, and its convergence with the mesh for the Fermi surface wasn't checked. With an eighth of the points on the mesh for the Fermi surface, the resistivity comes out within 1%, and the wire's differs by under 1%. The full mesh's density of states is within 3% of the converged one. The phonons' own mesh wasn't refined. The phonons were calculated directly at none of the wavevectors that would double the primitive cell, so an instability there could be missed."]}, "run_times": {"this_property": ["PBEsol single point (4 atoms, 5×5×5 k-mesh): 4 s on 4 vCPUs (Intel Xeon).", "PBEsol relaxation, 2 runs (4 atoms): 10 s (8×8×8 k-mesh, 5 steps) and 33 s (15×15×15 k-mesh, 4 steps) on 4 vCPUs (Intel Xeon).", "PBEsol+SOC DFPT electron–phonon coupling with its ground state, Boltzmann resistivity and Eliashberg equations (4 atoms, 9×9×9 k-mesh, 3×3×3 q-mesh, 26×26×26 fine k- and q-mesh): 15 min on 60 vCPUs (Intel Xeon).", "Together these used 15 vCPU-hours."]}}